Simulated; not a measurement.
{"formula": "Zr2FeIr", "space_group": "P4/mmm", "property": "Mössbauer parameters", "of": {"nucleus": "193Ir"}, "method": {"name": "r²SCAN", "program": "dft", "known_error": "These runs use the DFT code's usual PAW data, as the ground state did."}, "notes": ["The hyperfine field rests on the calculated magnetic order, leaves out its orbital and dipolar parts, which can be as large, and isn't given as a value. It has hardly been tested at this nucleus, and may be several times off.", "Spin–orbit coupling is left out, which can move the gradients at and beside Ir. In our tests it moved some heavy elements' by next to nothing, and Bi's in Bi₂Se₃ by over half.", "The gradients are those of the magnetic state, whose order, uneven filling of the orbitals or slight distortion can give a site a gradient or an asymmetry that the structure's symmetry forbids.", "The remaining notes are on the crystal's structure and ground state.", "r²SCAN puts the magnetic metals Cr, Fe and Co too low in energy beside many of their compounds, so one that has been made can seem unstable, most of all where that element is among its competing phases.", "r²SCAN can give a metal moments that are too large, or that the real one lacks, and can choose the wrong order."], "structure": {"cell": {"a": 3.242, "c": 6.521}, "sites": [["Zr", "2g", 0, 0, 0.2413], ["Fe", "1c", 0.5, 0.5, 0], ["Ir", "1d", 0.5, 0.5, 0.5]], "relaxed_in": "r²SCAN", "starting_structure": "a calculated one from the Alexandria database"}, "values": {"sites": {"Ir": {"isomer_shift_mm_per_s": 1.59, "quadrupole_splitting_mm_per_s": -1.57, "Vzz_1e21_V_per_m2": -10.2, "asymmetry": 0, "Vzz_axis": "along c", "contact_hyperfine_field_T": null}}}, "ground_state": {"method": "r²SCAN", "program": "dft", "energy_above_hull_meV_per_atom": 95, "magnetic_order": "ferromagnetic"}, "notes_on_the_results": {"notes": ["The parameters are for atoms at rest. Velocities are for the γ ray of 73 keV. The splitting has the sign of eQVzz, for the ground level's tabulated quadrupole moment Q of +751 mb (Stone, IAEA, INDC(NDS)-0833, 2021).", "At Ir the calculation gives a contact hyperfine field of +75.6 T, counted as positive along the crystal's net spin moment.", "By Löwdin's projections in the DFT code, Ir's d orbitals hold 8.04 electrons, and dxy + dx²−y² − (dxz + dyz)/2 − dz² is +0.04, with z along the axis of Vzz. These counts move charge from anions to cations, so they compare only between sites with like neighbours, and to about 0.03 electron. A positive imbalance makes Vzz more positive, but uneven p orbitals, which aren't counted, often outweigh it.", "The isomer shift is against Ir metal, from the density at the nucleus by a straight line that is fitted to the measured shifts of 7 sites. So few sites make the known error itself unsure, and five of them are complex ions, which we calculated in salts of our own choice.", "The remaining notes are on the crystal's structure and ground state.", "Another structure of this formula, one built by analogy with a form of Hf₂FeIr, in space group Fm-3m, lies 36 meV per atom below the crystal."]}, "run_times": {"this_property": ["r²SCAN single point with electric field gradients (4 atoms, 13,824 k-points, spin-polarised): 80 s on 16 vCPUs (Intel Xeon).", "r²SCAN single point with electric field gradients on a coarser k-mesh as a check (4 atoms, 5,776 k-points, spin-polarised): 4.5 min on 4 vCPUs (Intel Xeon).", "r²SCAN single point (4 atoms, 3,200 k-points, spin-polarised): 45 s on 4 vCPUs (AMD EPYC).", "Together these used 42 vCPU-minutes."]}}